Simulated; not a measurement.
{"formula": "SrGa2P2", "space_group": "R-3m", "property": "refractive index and optical absorption", "method": {"name": "r²SCAN by independent particles, moved to HSE06's gap, without excitons, local fields, phonons or spin–orbit coupling", "program": "dft", "known_error": "In our tests on 54 crystals with direct gaps over 1.2 eV, it missed the refractive index measured below the gap by 3% on average, while Abbe numbers were about a quarter too high, and absorption near the edge was often only half the measured."}, "notes": ["Coordinates of k are in the reciprocal axes of the conventional cell."], "caution": "Some of these results are doubtful; see the notes after them.", "values": {"refractive_index_at_long_wavelengths": 3.22, "electronic_permittivity": 10.4, "refractive_index_at_589_nm": 3.79, "refractive_index_at_589_nm_by_polarisation": {"across c": 3.66, "along c": 4.04}, "birefringence_at_long_wavelengths": 0.155, "birefringence_at_589_nm": 0.383, "abbe_number": null, "onset_of_direct_absorption_at_1_per_μm_eV": 1.37, "onset_above_band_gap_eV": 0.81, "onset_of_direct_absorption_at_10_per_μm_eV": 2.39, "direct_absorption_at_589_nm_per_μm": 4.4, "efficiency_of_an_ideal_solar_cell_0.5_μm_thick_by_direct_absorption_percent": 9.8}, "structure": {"cell": {"a": 3.919, "c": 25.236}, "sites": [["Sr", "3a", 0, 0, 0], ["Ga", "6c", 0, 0, 0.4518], ["P", "6c", 0, 0, 0.2523]], "relaxed_in": "r²SCAN", "starting_structure": "a calculated one, made by putting other elements into a structure from the Materials Project or the Crystallography Open Database and relaxing it with the learned potential PET-OMat"}, "ground_state": {"method": "r²SCAN", "program": "dft", "energy_above_hull_meV_per_atom": 12, "magnetic_order": "none"}, "notes_on_the_results": {"notes": ["Every transition is moved up by 0.28 eV, which makes the least direct gap 0.96 eV, as in HSE06. The band gap in HSE06 is 0.56 eV, and without phonons nothing is absorbed between the two.", "The transition across r²SCAN's least direct gap, at the zone-boundary point k = (0, 0, 1.5), is allowed: its Kane energy 2|p|²/m is 2.21 eV, as a mean over polarisations (0.00 across c and 6.6 along c).", "Direct absorption that is under 1 per μm, but can still matter in a thick piece, begins at the least direct gap of 0.96 eV.", "Some polarisation reaches 1 per μm at 1.02 eV, and at 1.88 eV all of them do, a spread of 0.87 eV. By axis, it is first reached at 1.88 eV across c and 1.02 eV along c.", "Up to 8 eV, the mean ε₂, smoothed by 0.1 eV, has peaks of 18 at 3.9 eV and 18 at 4.6 eV.", "Light of 589 nm lies above the direct gap, so the index there is the real part of a complex one, which we haven't tested and which can change fast with the wavelength. The mean index rises by 0.4610 from 656 to 486 nm, for an Abbe number of 6.1, which doesn't count, since the crystal absorbs at or near those wavelengths.", "Sunlight (AM1.5G) offers 64.1 mA/cm² above the band gap of 0.56 eV, of which a film 500 nm thick on a mirror, with no reflection at its front, absorbs 37.3 by direct transitions. With only the radiative loss of a perfect absorber with that gap, a film's efficiency would be 9.8%. With so indirect a gap a real film also absorbs with a phonon's help, as silicon does, and could be far more efficient.", "The onsets share the error of HSE06's gap. In our tests on 27 semiconductors to which it gave under 1 eV, HSE06 missed the measured gap by 0.2 eV on average.", "The remaining notes are on the crystal's structure and ground state.", "The crystal lies 12 meV per atom above another structure of this formula, one built by analogy with a form of SrGa₂As₂, in space group P2/m.", "In r²SCAN, a gap as narrow as this crystal's is often half the real one, or less."]}, "run_times": {"this_property": ["HSE06 single point with band energies, 2 runs (5 atoms, 196 k-points, bands at 3 k-points): 10 to 39 s each on 16 vCPUs.", "r²SCAN single point with independent-particle optics (5 atoms, 392 k-points, 50 bands, k·p interpolation between the k-points): 27 s on 4 vCPUs (AMD EPYC).", "r²SCAN single point with independent-particle optics (5 atoms, 392 k-points, 1 k-point for the optics, 13 empty bands): 8 s on 4 vCPUs (AMD EPYC).", "Together these used 15 vCPU-minutes."]}}